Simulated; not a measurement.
{"formula": "K2PbTh2Te6", "space_group": "C2/m", "property": "relaxed structure and formation energy", "method": {"name": "r²SCAN+rVV10", "program": "our DFT code"}, "notes": ["A learned potential took the relaxation's first steps, and DFT finished it. No distortion of lower symmetry was looked for, except any that an order of spins or orbitals brings, so the crystal may be unstable against one.", "The values with spin–orbit coupling rest on a further run, with no atom moved. All the others leave it out. In our tests on ThN and ThTe, the coupling raised the formation energy by 0.01 eV per atom in our DFT code, but by 0.06 and 0.03 in VASP.", "The hull is built from a list of measured and predicted phases of these elements, in the same method. Most of those were relaxed by a learned potential and then loosely by DFT, which in a few left the potential's cell as it was.", "In our tests the cohesive energies of Th to Cm missed by up to 1 eV per atom.", "Without spin–orbit coupling, which lowers free atoms of Tl, Pb, Bi and Po, the cohesive energy is too high.", "A label such as Te1 counts that element's sites, in the structure's order.", "The formation energy is relative to bcc K, fcc Pb, fcc Th and trigonal Te.", "Our list of phases has no other structure of this formula, so none was compared.", "Thorium has no stable isotope, so this crystal is radioactive.", "The gap in r²SCAN+rVV10 is typically 20 to 30% too narrow, by our tests.", "With spin–orbit coupling a gap in r²SCAN+rVV10 is usually too narrow, so it needn't be nearer the real one than the gap without."], "structure": {"cell": {"a": 7.916, "b": 13.767, "c": 8.509, "beta": 107.34}, "sites": [["K", "4g", 0, 0.1609, 0], ["Pb", "2c", 0, 0, 0.5], ["Th", "4h", 0, 0.3334, 0.5], ["Te", "4i", 0.279, 0, 0.2813], ["Te", "8j", 0.2428, 0.1725, 0.7171]], "relaxed_in": "r²SCAN+rVV10", "before_relaxation": {"source": "a calculated one from the Alexandria database", "space_group": "C2/m", "cell": {"a": 7.952, "b": 13.892, "c": 8.741, "beta": 107.04}, "sites": [["K", "4g", 0, 0.1616, 0], ["Pb", "2c", 0, 0, 0.5], ["Th", "4h", 0, 0.3335, 0.5], ["Te", "4i", 0.2812, 0, 0.2875], ["Te", "8j", 0.2413, 0.1739, 0.7111]]}}, "values": {"formation_energy_eV_per_atom": -1.268, "energy_above_hull_meV_per_atom": 11, "cohesive_energy_eV_per_atom": 4.24, "band_gap_eV": 2.12, "gap_is_direct": false, "least_direct_gap_eV": 2.28, "density_g_per_cm3": 5.68, "volume_Å3_per_atom": 40.24, "magnetic_order": "none", "formation_energy_with_spin_orbit_eV_per_atom": -1.248, "band_gap_with_spin_orbit_eV": 2.02, "least_direct_gap_with_spin_orbit_eV": 2.13, "dimensions_of_bonding": 3, "is_polar": false, "nearest_neighbours_Å": {"Th–Te": 3.13, "Pb–Te": 3.26, "K–Te": 3.5}, "neighbours": {"K": "6 Te (4 at 3.50 and 2 at 3.52 Å) [KTe₆ octahedron, angles 80 to 102°]", "Pb": "6 Te (4 at 3.26 and 2 at 3.29 Å) [PbTe₆ octahedron, angles 86 to 94°]", "Th": "6 Te (2 at 3.13, 2 at 3.14 and 2 at 3.15 Å) [ThTe₆ octahedron]", "Te1": "2 Th at 3.14 Å, 1 Pb at 3.29 Å and 2 K at 3.52 Å", "Te2": "2 Th at 3.13 and 3.15 Å, 1 Pb at 3.26 Å and 2 K at 3.50 Å"}, "lowest_mixture_of_other_formulas": [{"formula": "K2ThTe3", "space_group": "C2/m", "share_of_atoms": 0.545, "formation_energy_eV_per_atom": -1.471, "structure_is_by_analogy": true}, {"formula": "ThTe2", "space_group": "Pnma", "share_of_atoms": 0.273, "formation_energy_eV_per_atom": -1.425, "structure_is_by_analogy": true}, {"formula": "PbTe", "space_group": "Fm-3m", "share_of_atoms": 0.182, "formation_energy_eV_per_atom": -0.489, "structure_is_from": "the Materials Project"}], "energy_above_that_mixture_meV_per_atom": 11}, "notes_on_the_results": {"notes": ["Through its 6 Te, Pb shares edges with 6 Th. Through its 6 Te, Th shares edges with 3 Pb and 3 Th. That count leaves out K.", "No moments survive from a start with parallel spins.", "The band gap is indirect, from a point near k = (0, 0.4, 0) to the zone-boundary point k = (0, 1, 0). At their nearest, the two edges' k-points lie 0.27 Å⁻¹ apart. The least direct gap lies at a point near k = (0, 0.57, 0). Here k is in the reciprocal axes of the conventional cell."], "on_the_method": {"known_error": "On compounds with a large volume per atom in our tests, it missed measured formation enthalpies by 0.06 eV per atom and volumes by 1.7% on average. Its competing phases and elements may have used any of our builds. Put on one zero, their energies agreed within 0.13 meV per atom in nine of ten, but about one magnetic run in fifty ended in another state."}}, "run_times": {"relaxation_and_ground_state": ["The learned potential PET-MAD, first guess at the structure, which DFT may not use (11 atoms): 15 s on 4 vCPUs (AMD EPYC).", "Our DFT code, r²SCAN+rVV10 single point, 2 runs (11 atoms): 23 s (18 k-points) and 36 s (3×3×3 k-mesh, spin-polarised) on 4 vCPUs (Intel Xeon).", "Our DFT code, r²SCAN+rVV10 relaxation, 2 runs (11 atoms): 7 s (3×3×3 k-mesh, 6 steps) and 9 s (100 k-points, 2 steps) on 16 vCPUs (AMD EPYC).", "Our DFT code, r²SCAN+rVV10 single point with band energies, 2 runs (11 atoms, 3×3×3 k-mesh): 8 s (bands at 23 k-points) and 10 s (bands at 68 k-points) on 16 vCPUs (AMD EPYC).", "Our DFT code, r²SCAN+rVV10+SOC single point with band energies, 2 runs (11 atoms, 18 k-points): 13 s (with a search for the band edges over many further k-points) and 14 s (bands at 13 k-points) on 16 vCPUs (AMD EPYC).", "Together these used 21 vCPU-minutes."]}}